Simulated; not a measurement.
{"formula": "Co3InSn5", "space_group": "C2/m", "property": "electric field gradients and quadrupole couplings", "method": {"name": "r²SCAN", "program": "dft", "known_error": "In our tests on 74 crystals, none a known magnet or with a U, 83 quadrupole couplings lay typically 10% from the measured ones, but small ones can be far off, and in four salts with nearly degenerate d orbitals Fe's Mössbauer splittings were mostly 1.6 to 3 times too large."}, "notes": ["The gradients are for atoms at rest. Vzz is the tensor's principal value of largest size. A coupling is the size of eQVzz/h, for the isotope's tabulated quadrupole moment Q (Stone, IAEA, INDC(NDS)-0833, 2021). A site's number counts its element's sites in the structure's order.", "Spin–orbit coupling is left out, which can move the gradients at and beside In and Sn. In our tests it moved some heavy elements' by next to nothing, and Bi's in Bi₂Se₃ by over half.", "The gradients are those of the magnetic state, whose order, uneven filling of the orbitals or slight distortion can give a site a gradient or an asymmetry that the structure's symmetry forbids. Where it makes a site's atoms differ, the largest is given. An NQR line leaves out the hyperfine field of that order, which would split it.", "The remaining notes are on the crystal's structure and ground state.", "r²SCAN puts the magnetic metals Cr, Fe and Co too low in energy beside many of their compounds, so one that has been made can seem unstable, most of all where that element is among its competing phases. r²SCAN puts grey tin, the reference for Sn, about 0.1 eV per atom too far below white tin, the metal (against the real difference in Mehl et al., arXiv:2010.07168). So a metal's formation energy can be about 0.1 eV too high for each Sn atom, as our fit to measured intermetallics also finds, with a wide scatter. That changes its energy above the hull only where elemental Sn is a competing phase.", "r²SCAN can give a metal moments that are too large, or that the real one lacks, and can choose the wrong order."], "caution": "Some of these results are doubtful; see the notes after them.", "values": {"sites": {"Co1": {"Vzz_1e21_V_per_m2": 4.37, "asymmetry": 0.22, "isotope": "59Co", "quadrupole_coupling_size_MHz": 44.4, "highest_NQR_line_MHz": 9.47}, "Co2": {"Vzz_1e21_V_per_m2": 6.66, "asymmetry": 0.46, "isotope": "59Co", "quadrupole_coupling_size_MHz": 67.7, "highest_NQR_line_MHz": 14.2}, "Co3": {"Vzz_1e21_V_per_m2": 4.45, "asymmetry": 0.02, "isotope": "59Co", "quadrupole_coupling_size_MHz": 45.2, "highest_NQR_line_MHz": 9.69}, "Co4": {"Vzz_1e21_V_per_m2": 3.52, "asymmetry": 0.09, "isotope": "59Co", "quadrupole_coupling_size_MHz": 35.7, "highest_NQR_line_MHz": 7.65}, "In": {"Vzz_1e21_V_per_m2": -26.4, "asymmetry": 0.86, "Vzz_axis": "towards a neighbouring Co", "isotope": "115In", "quadrupole_coupling_size_MHz": 493, "highest_NQR_line_MHz": 77.1}, "Sn1": {"Vzz_1e21_V_per_m2": -34.2, "asymmetry": 0.84}, "Sn2": {"Vzz_1e21_V_per_m2": 32.5, "asymmetry": 0.92}, "Sn3": {"Vzz_1e21_V_per_m2": -32.6, "asymmetry": 0.99}, "Sn4": {"Vzz_1e21_V_per_m2": -32.6, "asymmetry": 0.91}}}, "structure": {"cell": {"a": 11.085, "b": 8.77, "c": 9.471, "beta": 122.51}, "sites": [["Co", "2a", 0, 0, 0], ["Co", "2c", 0, 0, 0.5], ["Co", "4i", 0.333, 0, 0.8337], ["Co", "4i", 0.3394, 0, 0.334], ["In", "4i", 0.0966, 0, 0.3132], ["Sn", "4g", 0, 0.2822, 0], ["Sn", "4i", 0.2372, 0, 0.022], ["Sn", "4i", 0.4234, 0, 0.6414], ["Sn", "8j", 0.1627, 0.2164, 0.6645]], "relaxed_in": "r²SCAN", "starting_structure": "a calculated one from the Alexandria database"}, "ground_state": {"method": "r²SCAN", "program": "dft", "energy_above_hull_meV_per_atom": 80, "magnetic_order": "ferromagnetic"}, "notes_on_the_results": {"notes": ["By Löwdin's projections, In's p orbital along the axis of Vzz holds 0.85 electrons, and the two across it 0.56 each on average. These counts move charge from anions to cations, so they compare only between sites with like neighbours, and to about 0.03 electron. In our tests such counts followed large changes of a gradient, but not always those of about 10%.", "At Co1, Co2, Co3, Co4, Sn1, Sn2, Sn3 and Sn4, a coarser mesh of k-points may change the gradient by up to a quarter, or by 0.04 × 10²¹ V/m² where it is small.", "Where the asymmetry is near 1, Vzz's sign and axis say little."]}, "run_times": {"this_property": ["r²SCAN single point with electric field gradients, 2 runs (18 atoms, spin-polarised): 1.8 min (245 k-points) and 7.2 min (504 k-points) on 16 vCPUs (Intel Xeon).", "r²SCAN single point (18 atoms, 240 k-points, spin-polarised): 2.6 min on 16 vCPUs (Intel Xeon).", "Together these used 3.1 vCPU-hours."]}}